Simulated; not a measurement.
{"formula": "Sc3Rh2Ag", "space_group": "P4/mmm", "property": "electric field gradients and quadrupole couplings", "method": {"name": "r²SCAN", "program": "dft", "known_error": "In our tests on 74 crystals, 83 quadrupole couplings of various elements lay typically 10% from the measured ones, and within 25% four times in five, though small ones can be far off."}, "notes": ["The gradients are for atoms at rest. Vzz is the tensor's principal value of largest size. A coupling is the size of eQVzz/h, for the isotope's tabulated quadrupole moment Q (Stone, IAEA, INDC(NDS)-0833, 2021). A site's number counts its element's sites in the structure's order."], "caution": "Some of these results are doubtful; see the notes after them.", "values": {"sites": {"Sc1": {"Vzz_1e21_V_per_m2": -0.83, "asymmetry": 0.0, "Vzz_axis": "along c", "isotope": "45Sc", "quadrupole_coupling_size_MHz": 4.44, "highest_NQR_line_MHz": 0.951}, "Sc2": {"Vzz_1e21_V_per_m2": -0.6, "asymmetry": 0.0, "Vzz_axis": "along c", "isotope": "45Sc", "quadrupole_coupling_size_MHz": 3.21, "highest_NQR_line_MHz": 0.687}, "Rh": {"Vzz_1e21_V_per_m2": 0.47, "asymmetry": 0.0}, "Ag": {"Vzz_1e21_V_per_m2": 1.48, "asymmetry": 0.0}}}, "structure": {"cell": {"a": 3.202, "c": 10.349}, "sites": [["Sc", "1a", 0, 0, 0], ["Sc", "2g", 0, 0, 0.3135], ["Rh", "2h", 0.5, 0.5, 0.1597], ["Ag", "1d", 0.5, 0.5, 0.5]], "relaxed_in": "r²SCAN", "starting_structure": "a guess, made by putting other elements into another crystal's structure, and relaxing or resizing it with learned potentials"}, "ground_state": {"method": "r²SCAN", "program": "dft", "energy_above_hull_meV_per_atom": 4, "magnetic_order": "none"}, "notes_on_the_results": {"notes": ["At Rh and Ag, a coarser mesh of k-points may change the gradient by up to a quarter, or by 0.04 × 10²¹ V/m² where it is small."]}, "run_times": {"this_property": ["r²SCAN single point with electric field gradients (6 atoms, 3,888 k-points): 15 s on 16 vCPUs (AMD EPYC).", "r²SCAN single point with electric field gradients (6 atoms, 1,734 k-points): 22 s on 4 vCPUs (AMD EPYC).", "Together these used 5.5 vCPU-minutes."]}}